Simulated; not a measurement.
{"formula": "NaNbS6", "space_group": "Cc", "property": "phonon spectrum", "method": {"name": "harmonic phonons by finite displacements in r²SCAN", "program": "The DFT code for the forces and phonopy 4.13 for the interpolation, with our own scripts for the force constants and sums", "known_error": "In our tests of r²SCAN on insulators without moments, the highest optical frequency at Γ, without any longitudinal shift, was typically 1.3% from the measured one (91 crystals) and the entropy at 298 K 1.2% (62), with nine in ten within about 6 and 4%, but one soft polar mode was 30% too low."}, "notes": ["The force constants are from frozen waves at 6 distinct wavevectors, on a superlattice that is at least 14 Å across.", "The LO–TO splitting is from Born charges and ε∞ found by perturbation theory with r²SCAN.", "The optical frequencies at Γ are without the shift of the longitudinal modes.", "The sums over the modes are given whether or not the crystal survives to each temperature, and leave out anharmonicity and thermal expansion.", "An instability between the calculated wavevectors could be missed, as could a weak one to a uniform strain.", "The Debye temperature is that of a Debye spectrum with the same mean frequency, and can lie far from the usual one, which rests on the sound waves.", "The dispersion's lines are in the reciprocal axes of the conventional cell, and run from Γ up to the wave that doubles the primitive cell. A point with * is interpolated, which is least sure for the lowest branches, and can make a real mode imaginary. At ζ = 0 the longitudinal modes have their shift for that direction.", "Wavevectors q are in the reciprocal axes of the conventional cell. After ≡ comes the shortest equivalent one.", "The remaining notes are on the crystal's structure and ground state.", "The gap in r²SCAN is typically 20 to 30% too narrow, by our tests."], "values": {"has_imaginary_modes": false, "highest_frequency_cm-1": 525, "optical_frequencies_at_gamma_cm-1": [55, 79, 80, 84, 104, 106, 112, 124, 132, 133, 142, 146, 151, 160, 175, 184, 187, 191, 195, 199, 202, 212, 219, 229, 244, 254, 262, 273, 274, 278, 281, 285, 286, 294, 309, 321, 327, 334, 343, 507, 509, 512, 513, 521, 521], "highest_longitudinal_frequency_at_gamma_cm-1": 524, "frequencies_at_zone_boundary_cm-1": {"q = (1/2, 1/2, 0)": [26, 38, 39, 58, 80, 86, 88, 102, 108, 110, 126, 132, 138, 140, 142, 152, 158, 177, 184, 186, 189, 196, 199, 204, 216, 221, 228, 244, 252, 263, 270, 274, 277, 280, 286, 288, 295, 308, 322, 331, 336, 345, 507, 510, 512, 513, 521, 525], "q = (1, 0, 0) ≡ (0, 1, 0)": [30, 39, 45, 57, 77, 85, 90, 100, 103, 123, 126, 130, 135, 140, 144, 150, 159, 178, 185, 185, 194, 196, 198, 200, 215, 219, 224, 245, 254, 262, 271, 271, 276, 280, 285, 289, 295, 306, 323, 331, 334, 347, 507, 511, 512, 515, 522, 522], "q = (1/2, 1/2, 1/2)": [47, 53, 57, 61, 75, 84, 92, 96, 104, 107, 114, 117, 129, 136, 144, 149, 167, 168, 186, 188, 193, 194, 200, 203, 217, 220, 239, 242, 261, 264, 268, 271, 271, 274, 291, 294, 303, 305, 325, 327, 340, 341, 507, 508, 511, 513, 522, 524], "q = (0, 0, 1/2)": [49, 49, 57, 57, 83, 83, 93, 93, 108, 108, 111, 111, 130, 130, 146, 146, 167, 167, 189, 189, 196, 196, 202, 202, 216, 216, 240, 240, 263, 263, 271, 271, 274, 274, 292, 292, 304, 304, 327, 327, 338, 338, 508, 508, 513, 513, 521, 521], "q = (1, 0, 1/2) ≡ (0, 1, 1/2)": [52, 52, 64, 64, 81, 81, 95, 95, 104, 104, 115, 115, 130, 130, 145, 145, 167, 167, 187, 187, 195, 195, 202, 202, 217, 217, 242, 242, 264, 264, 267, 267, 272, 272, 292, 292, 302, 302, 328, 328, 341, 341, 508, 508, 513, 513, 522, 522]}, "dispersion_cm-1": {"(ζ, 0, 0)": {"ζ = 0": [0, 0, 0, 55, 80, 80, 89, 104, 106, 112, 130, 132, 139, 142, 146, 152, 162, 175, 184, 187, 193, 195, 202, 203, 212, 219, 229, 244, 255, 262, 273, 274, 278, 281, 286, 286, 294, 309, 321, 327, 337, 343, 507, 509, 513, 513, 521, 524], "ζ = 1/2*": [34, 37, 40, 51, 81, 83, 90, 102, 109, 109, 129, 130, 138, 138, 144, 152, 159, 177, 185, 186, 189, 196, 200, 203, 215, 221, 227, 244, 252, 263, 271, 272, 277, 281, 286, 288, 295, 307, 323, 331, 336, 345, 507, 509, 512, 513, 522, 525], "ζ = 1": [30, 39, 45, 57, 77, 85, 90, 100, 103, 123, 126, 130, 135, 140, 144, 150, 159, 178, 185, 185, 194, 196, 198, 200, 215, 219, 224, 245, 254, 262, 271, 271, 276, 280, 285, 289, 295, 306, 323, 331, 334, 347, 507, 511, 512, 515, 522, 522]}, "(0, ζ, 0)": {"ζ = 0": [0, 0, 0, 56, 79, 80, 84, 105, 106, 124, 131, 132, 133, 143, 147, 151, 160, 175, 184, 187, 191, 196, 199, 202, 212, 219, 230, 244, 254, 262, 273, 274, 278, 281, 285, 286, 296, 309, 321, 328, 334, 346, 509, 510, 512, 515, 521, 522], "ζ = 1/2*": [20, 27, 40, 52, 78, 83, 86, 103, 105, 123, 129, 131, 134, 142, 145, 150, 159, 177, 184, 187, 192, 196, 199, 201, 214, 217, 228, 245, 254, 263, 272, 273, 277, 280, 285, 288, 296, 308, 322, 329, 334, 347, 508, 511, 512, 515, 521, 522], "ζ = 1": [30, 39, 45, 57, 77, 85, 90, 100, 103, 123, 126, 130, 135, 140, 144, 150, 159, 178, 185, 185, 194, 196, 198, 200, 215, 219, 224, 245, 254, 262, 271, 271, 276, 280, 285, 289, 295, 306, 323, 331, 334, 347, 507, 511, 512, 515, 522, 522]}, "(0, 0, ζ)": {"ζ = 0": [0, 0, 0, 55, 80, 80, 85, 104, 107, 112, 124, 132, 134, 142, 146, 152, 163, 175, 184, 187, 192, 195, 200, 202, 212, 221, 229, 246, 254, 262, 273, 274, 278, 281, 286, 294, 294, 310, 325, 327, 334, 343, 507, 509, 512, 513, 521, 521], "ζ = 1/4*": [24, 28, 54, 65, 73, 80, 85, 96, 108, 111, 115, 129, 132, 133, 144, 152, 164, 173, 185, 190, 193, 198, 200, 201, 209, 221, 236, 246, 255, 264, 271, 274, 277, 277, 288, 295, 297, 309, 326, 328, 334, 342, 507, 509, 513, 513, 521, 521], "ζ = 1/2": [49, 49, 57, 57, 83, 83, 93, 93, 108, 108, 111, 111, 130, 130, 146, 146, 167, 167, 189, 189, 196, 196, 202, 202, 216, 216, 240, 240, 263, 263, 271, 271, 274, 274, 292, 292, 304, 304, 327, 327, 338, 338, 508, 508, 513, 513, 521, 521]}}, "density_of_states": {"bin_width_cm-1": 40, "percent_of_modes": [2, 8, 12, 12, 13, 10, 14, 9, 8, 0, 0, 0, 8, 4]}, "mean_frequency_cm-1": 233, "mean_frequency_by_element_cm-1": {"Na": 112, "Nb": 216, "S": 256}, "debye_temperature_of_the_mean_frequency_K": 447, "widest_gap_cm-1": 160, "branch_groups": [{"branches": 16, "range_cm-1": [0, 152], "kinetic_energy_percent": {"S": 52, "Na": 35, "Nb": 13}}, {"branches": 22, "range_cm-1": [158, 310], "kinetic_energy_percent": {"S": 88, "Nb": 10}}, {"branches": 4, "range_cm-1": [321, 347], "kinetic_energy_percent": {"S": 59, "Nb": 41}}, {"branches": 6, "range_cm-1": [507, 525], "kinetic_energy_percent": {"S": 99}}], "zero_point_energy_meV_per_atom": 43.4, "vibrational_free_energy_meV_per_atom": {"50 K": 43, "100 K": 40, "200 K": 24, "298 K": -1, "600 K": -117, "1000 K": -331}, "vibrational_entropy_J_per_K_mol_atoms": {"50 K": 3.1, "100 K": 9.0, "200 K": 20.1, "298 K": 28.4, "600 K": 44.7, "1000 K": 57.2}, "isochoric_heat_capacity_J_per_K_mol_atoms": {"50 K": 5.4, "100 K": 12.3, "200 K": 19.4, "298 K": 22.0, "600 K": 24.1, "1000 K": 24.6}, "isochoric_specific_heat_at_298_K_J_per_g_K": 0.57, "mean_on_site_force_constant_N_per_m": {"Na": 19, "Nb": 319, "S": 160}, "rms_displacement_along_one_axis_at_298_K_Å": {"Na": 0.195, "Nb": 0.105, "S": 0.131}, "rms_displacement_along_one_axis_at_0_K_Å": {"Na": 0.086, "Nb": 0.038, "S": 0.056}, "rms_displacement_by_axis_at_298_K_Å": {"Na": {"a": 0.2, "b": 0.184, "c": 0.211}, "Nb": {"a": 0.109, "b": 0.115, "c": 0.089}, "S": {"a": 0.136, "b": 0.14, "c": 0.116}}}, "structure": {"cell": {"a": 7.547, "b": 12.801, "c": 7.237, "beta": 97.36}, "sites": [["Na", "4a", 0, 0.1685, 0], ["Nb", "4a", 0.0086, 0.4862, 0.2526], ["S", "4a", 0.1035, 0.3618, 0.517], ["S", "4a", 0.1598, 0.3907, 0.0101], ["S", "4a", 0.2576, 0.0268, 0.4687], ["S", "4a", 0.3117, 0.1402, 0.2825], ["S", "4a", 0.3347, 0.4707, 0.1999], ["S", "4a", 0.401, 0.1943, 0.826]], "relaxed_in": "r²SCAN", "starting_structure": "a calculated one from the Materials Cloud three-dimensional crystals database, as copied in the data set Massive Atomic Diversity"}, "ground_state": {"method": "r²SCAN", "program": "dft", "energy_above_hull_meV_per_atom": 0, "magnetic_order": "none"}, "notes_on_the_results": {"notes": ["The zone's boundary is listed only where a wave doubles the cell. The softest mode there has 63% of its kinetic energy on S and 31% on Nb."]}, "run_times": {"this_property": ["r²SCAN single point (16 atoms, 96 k-points): 23 s on 4 vCPUs (AMD EPYC).", "r²SCAN single point, 216 runs: from 9 s (16 atoms, 96 k-points) to 35 s (32 atoms, 48 k-points) on 16 vCPUs (AMD EPYC), summing to 83 min.", "r²SCAN DFPT permittivity and Born charges with their ground state (16 atoms, 60 k-points, further k-points of its own for the field's response): 24 s on 16 vCPUs (AMD EPYC).", "phonopy, phonon spectrum and thermal properties from given force constants (16 atoms): 4 s on 4 vCPUs (AMD EPYC).", "phonopy, phonon density of states from given force constants (16 atoms): 2 s on 4 vCPUs (AMD EPYC).", "phonopy, phonon dispersion from given force constants (16 atoms): 1 s on 4 vCPUs (AMD EPYC).", "Together these used 22 vCPU-hours."]}}